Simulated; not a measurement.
{"formula": "Cs2AlF6", "space_group": "Fm-3m", "property": "relaxed structure and formation energy", "method": {"name": "r²SCAN", "program": "dft", "known_error": "On oxides and halides in our tests, it missed measured formation enthalpies by 0.07 eV per atom and volumes by 1% on average. Its competing phases and elements may have used any of our builds. Put on one zero, their energies agreed within 0.13 meV per atom in nine of ten, but about one magnetic run in fifty ended in another state."}, "notes": ["A learned potential took the relaxation's first steps, and DFT finished it. No distortion of lower symmetry was looked for, except any that an order of spins or orbitals brings, so the crystal may be unstable against one.", "The hull is built from a list of measured and predicted phases of these elements, in the same method. Most of those were relaxed by a learned potential and then loosely by DFT, which in a few left the potential's cell as it was.", "The formation energy is relative to bcc Cs, fcc Al and F₂ molecules.", "Our list of phases has no other structure of this formula, so none was compared.", "By the formula's charges, its anions' p bands have holes, which r²SCAN tends to spread too far. A real crystal would probably trap those, on single anions or between two, and so have a wider gap.", "r²SCAN can choose the wrong magnetic order, or give one to a crystal that really has none."], "caution": "Some of these results are doubtful; see the notes after them.", "structure": {"cell": {"a": 8.967}, "sites": [["Cs", "8c", 0.25, 0.25, 0.25], ["Al", "4a", 0, 0, 0], ["F", "24e", 0.2004, 0, 0]], "relaxed_in": "r²SCAN", "before_relaxation": {"source": "a calculated one from the Alexandria database", "space_group": "Fm-3m", "cell": {"a": 9.132}, "sites": [["Cs", "8c", 0.25, 0.25, 0.25], ["Al", "4a", 0, 0, 0], ["F", "24e", 0.1995, 0, 0]]}}, "values": {"formation_energy_eV_per_atom": -3.082, "energy_above_hull_meV_per_atom": 47, "cohesive_energy_eV_per_atom": 4.22, "band_gap_eV": 0.12, "gap_is_direct": false, "least_direct_gap_eV": 0.14, "density_g_per_cm3": 3.75, "volume_Å3_per_atom": 20.03, "magnetic_order": "ferromagnetic", "kind_of_order_is_decided_in_this_method": false, "net_moment_μB_per_formula_unit": 1.0, "dimensions_of_bonding": 3, "is_polar": false, "nearest_neighbours_Å": {"Al–F": 1.8, "Cs–F": 3.2}, "neighbours": {"Cs": "12 F at 3.20 Å [distorted CsF₁₂ cuboctahedron]", "Al": "6 F at 1.80 Å [AlF₆ octahedron]", "F": "1 Al at 1.80 Å and 4 Cs at 3.20 Å"}, "shortest_distances_of_other_pairs_Å": {"Cs–Al": 3.88}, "lowest_mixture_of_other_formulas": [{"formula": "Cs3Al2F9", "space_group": "P6_3/mmc", "share_of_atoms": 0.778, "formation_energy_eV_per_atom": -3.572}, {"formula": "CsF3", "space_group": "R-3m", "share_of_atoms": 0.222, "formation_energy_eV_per_atom": -1.58, "structure_is_from": "our own calculations"}], "energy_above_that_mixture_meV_per_atom": 47}, "notes_on_the_results": {"notes": ["The relaxed crystal is itself among the listed phases, one from Alexandria.", "The magnetic order is undecided, since the lowest states are too close to rank with confidence.", "A distortion to a lower symmetry strains the crystal by up to 0.9% and shifts atoms by up to 0.01 Å, which is averaged out in the structure that is given.", "The band gap is indirect, from Γ to a point near k = (0.96, 0.5, 0.04). Both edges of the gap belong to the minority spin. The least direct gap within one spin lies at L. Here k is in the reciprocal axes of the conventional cell."]}, "run_times": {"relaxation_and_ground_state": ["The learned potential PET-MAD, first guess at the structure, which DFT may not use (9 atoms): 15 s on 4 vCPUs (AMD EPYC).", "r²SCAN single point, 13 runs: from 9 s (9 atoms, 4×4×4 k-mesh, spin-polarised) to 41 s (18 atoms, 108 k-points, spin-polarised, light settings) on 4 vCPUs (Intel Xeon), summing to 5.2 min.", "r²SCAN single point, 5 runs (18 atoms, spin-polarised): from 5 s (108 k-points, light settings) to 23 s (256 k-points) on 16 vCPUs, summing to 64 s.", "r²SCAN relaxation, 2 runs (spin-polarised, 5 steps): 5 s (9 atoms, 6×6×6 k-mesh) and 21 s (18 atoms, 256 k-points) on 16 vCPUs.", "r²SCAN single point with band energies (9 atoms, 6×6×6 k-mesh, bands at 93 k-points, spin-polarised): 11 s on 16 vCPUs (Intel Xeon).", "r²SCAN single point with band energies (9 atoms, 6×6×6 k-mesh, bands at 18 k-points, spin-polarised): 20 s on 4 vCPUs (Intel Xeon).", "Together these used 50 vCPU-minutes."]}}